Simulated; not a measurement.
{"formula": "AgInTiTe3", "space_group": "P2_1/m", "property": "optical response and colour of a metal", "method": {"name": "r²SCAN+rVV10", "program": "dft", "known_error": "In our tests on 21 metals, its reflectance near 633 nm missed the measured one by 4 percentage points in the median, but by 19 to 28 in copper, TiN and AuAl₂, and in an earlier test by 38 in VN."}, "notes": ["The spectrum is that of independent particles, without local fields or spin–orbit coupling. The free electrons' damping isn't calculated, but taken as 0.1 eV. The transitions between bands are smeared by 0.1 eV, and their lifetimes, which would smooth peaks and dips, are left out.", "A reflectance is a flat surface's at normal incidence, and the colour is that of its mirror reflection in daylight. They and ε are means over polarisations. The film is free-standing and has that mean ε, and the sunlight is AM1.5G. The sphere is far smaller than the wavelength, and a value for a range is a mean over photon energy.", "The remaining notes are on the crystal's structure and ground state.", "r²SCAN+rVV10 puts Cu's and Ag's filled d levels too high, so such a compound's gap is typically 0.6 to 1.1 eV too narrow, and can close."], "structure": {"cell": {"a": 8.389, "b": 4.023, "c": 10.199, "beta": 108.9}, "sites": [["Ag", "2e", 0.0719, 0.25, 0.1007], ["In", "2e", 0.2557, 0.25, 0.776], ["Ti", "2e", 0.7022, 0.25, 0.6718], ["Te", "2e", 0.0851, 0.25, 0.3705], ["Te", "2e", 0.55, 0.25, 0.3764], ["Te", "2e", 0.7138, 0.25, 0.9428]], "relaxed_in": "r²SCAN+rVV10", "starting_structure": "a calculated one from the Alexandria database"}, "values": {"unscreened_plasma_energy_of_free_electrons_eV": null, "polarisation_of_plasmon_and_onset": "none, as they are those of the mean ε", "lowest_plasmon_eV": null, "interband_onset_eV": null, "reflectance_percent": {"450 nm": 43, "550 nm": 46, "633 nm": 48, "650 nm": 47}, "permittivity_at_633_nm": {"ε1": 11, "ε2": 19}, "interband_ε2": {"0.5 eV": 15, "0.75 eV": 11, "1 eV": 12, "1.25 eV": 13, "1.5 eV": 15, "2 eV": 19, "3 eV": 14, "5 eV": 8.2}, "colour_CIELAB": {"L*": 74, "a*": 0, "b*": 4, "C*": 4}, "sunlight_absorbed_by_an_opaque_piece_percent": 55, "daylight_through_a_10_nm_film_percent": 26, "width_of_hyperbolic_range_eV": 0.0, "absorption_of_a_small_sphere_in_water_um2_per_um3": {"400 to 700 nm": 12, "700 to 1350 nm": 3.2}, "mean_interband_ε2_from_800_to_2500_nm": 13}, "ground_state": {"method": "r²SCAN+rVV10", "program": "dft", "energy_above_hull_meV_per_atom": 88, "magnetic_order": "none"}, "notes_on_the_results": {"notes": ["In this method it is a semimetal, whose few free carriers depend on how the Fermi level is smeared. Their plasma energy comes out about 0.4 eV (0.5 along b, 0.3 perpendicular to the ab plane and 0.2 along a), which is too rough to count as a value, and the plasmon gets none either.", "Up to 8 eV, the mean ε₂ of the transitions between bands has a local peak of 19 at 2.0 eV. It is already over 1 at 0.3 eV, the lowest energy that is looked at, so no onset is given.", "At 633 nm, depending on the polarisation, the reflectance runs from 46 to 50%, a contrast of 3 points by the unrounded values.", "The absorption of a small sphere of it in water has no strong, clear peak between 0.5 and 5 eV, but rises to 62 μm² per μm³ by 5 eV. The sphere's plasmon needs ε₁ near −3.5 and a small ε₂.", "From 3.95 eV to 4.40 eV, ε₁ is negative for one polarisation and positive for another. But to count as hyperbolic it has to be larger in size than ε₂ in both, and no such range is 0.05 eV wide. Within that stretch it comes nearest at 4.16 eV, where ε is −1.4 + 11i at 44° from a and 1.5 + 12i at 25° from c."]}, "run_times": {"this_property": ["r²SCAN+rVV10 single point with independent-particle optics (12 atoms, 192 k-points, 191 bands, k·p interpolation between the k-points): 68 s on 16 vCPUs (AMD EPYC)."]}}